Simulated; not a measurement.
{"formula": "Sc4AuC2As", "space_group": "P-6m2", "property": "a calculation that gave no result", "of": {"calculation": "the spins' linear response", "settings": {"transition": "Curie", "functional": "r2SCAN"}}, "method": {"name": "the spins' linear response, for the crystal as relaxed in r²SCAN", "program": "dft"}, "caution": "The crystal's structure or ground state is in some doubt; see the notes after the results.", "structure": {"cell": {"a": 3.432, "c": 12.994}, "sites": [["Sc", "2g", 0, 0, 0.352], ["Sc", "2h", "1/3", "2/3", 0.1653], ["Au", "1a", 0, 0, 0], ["C", "2i", "2/3", "1/3", 0.252], ["As", "1d", "1/3", "2/3", 0.5]], "relaxed_in": "r²SCAN", "starting_structure": "a calculated one from the Open Quantum Materials Database"}, "ground_state": {"method": "r²SCAN", "program": "dft", "energy_above_hull_meV_per_atom": 83, "magnetic_order": "ferromagnetic", "kind_of_order_is_decided_in_this_method": false}, "notes_on_the_results": {"notes": ["The calculation in r²SCAN gave no ordering temperature. On the response's finer mesh some of its spins lose over half of their moment, which makes it another magnetic state, so there are no values.", "The remaining notes are on the crystal's structure and ground state.", "DFT often gives a metal weak moments that the real one lacks, so this one's may not be real."]}, "run_times": {"this_calculation": ["r²SCAN single point (8 atoms, 192 k-points, spin-polarised, light settings): 18 s on 4 vCPUs (AMD EPYC).", "r²SCAN single point with exchange couplings (8 atoms, 784 k-points, spin-polarised): 17 min on 16 vCPUs (AMD EPYC).", "Together these used 4.6 vCPU-hours."]}}